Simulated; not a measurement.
{"formula": "NaMnZr2F11", "space_group": "C2/m", "property": "lattice thermal conductivity", "of": {"temperature_K": 300}, "method": {"name": "harmonic phonons by finite displacements in r²SCAN+U", "program": "Our DFT code for the forces and phonopy 4.13 for the interpolation, with our own scripts for the force constants and sums", "known_error": "In our tests of r²SCAN, 11 of 136 crystals with a measured structure had an imaginary mode, and in 7 crystals whose lowest mode was at 20i to 73i cm⁻¹, VASP's lay within 9 cm⁻¹ of it."}, "notes": ["Its magnetic state has less symmetry than its space group, as has any distortion that comes with it, which can split modes, and where it makes two kinds of one named point, the softer is listed.", "Wavevectors q are in the reciprocal axes of the conventional cell.", "The remaining notes are on the crystal's structure and ground state.", "In our tests on five chlorides and bromides, the gap in r²SCAN with a U was up to 1.5 eV too narrow. We have tested no fluoride, whose gap may be several eV too narrow.", "r²SCAN+U can choose the wrong magnetic order, or give one to a crystal that really has none."], "caution": "The crystal's structure or ground state is in some doubt; see the notes after the results.", "values": {"conductivity_W_per_m_K": null}, "structure": {"cell": {"a": 9.239, "b": 6.816, "c": 7.831, "beta": 116.27}, "sites": [["Na", "2a", 0, 0, 0], ["Mn", "2c", 0, 0, 0.5], ["Zr", "4i", 0.4983, 0, 0.7676], ["F", "2d", 0, 0.5, 0.5], ["F", "4g", 0, 0.3302, 0], ["F", "4i", 0.2544, 0, 0.6506], ["F", "4i", 0.2654, 0, 0.1063], ["F", "8j", 0.0118, 0.209, 0.3057]], "relaxed_in": "r²SCAN+U (U = 1.7 eV on Mn)", "starting_structure": "a measured one from the Crystallography Open Database"}, "ground_state": {"method": "r²SCAN+U", "program": "our DFT code", "energy_above_hull_meV_per_atom": 1, "magnetic_order": "antiferromagnetic", "kind_of_order_is_decided_in_this_method": false}, "notes_on_the_results": {"notes": ["No conductivity was calculated, since the Boltzmann equation needs every phonon to be real.", "There are imaginary modes at 8 of the 8 wavevectors that were calculated. The lowest calculated mode is 57i cm⁻¹ at q = (1/2, 1/2, 1/2). It has 85% of its kinetic energy on Na and 14% on F, and moves the atoms mostly along c. Na moves furthest. So the crystal would distort at 0 K, unless zero-point motion prevents it. Heat can make such a structure stable, which harmonic phonons can't show.", "The remaining notes are on the crystal's structure and ground state.", "The magnetic order is undecided, since the lowest states are too close to rank with confidence.", "The gap depends on the order: in r²SCAN+U and on the same k-points, another state, with a net moment of 5.0 μB per formula unit, has a gap that is 0.13 eV narrower."]}, "run_times": {"this_property": ["Our DFT code, r²SCAN+U single point, 226 runs (spin-polarised): from 10 s (30 atoms, 32 k-points) to 45 s (60 atoms, 16 k-points) on 16 vCPUs (AMD EPYC), summing to 96 min.", "Our DFT code, PBEsol+U single point, 2 runs (30 atoms, spin-polarised): 11 s (24 k-points) and 26 s (96 k-points) on 16 vCPUs (AMD EPYC).", "Our DFT code, PBEsol+U relaxation (30 atoms, 24 k-points, spin-polarised, 6 steps): 17 s on 16 vCPUs (AMD EPYC).", "Our DFT code, PBEsol+U single point with band energies, 2 runs (30 atoms, 96 k-points, spin-polarised): 58 s (bands at 99 k-points) and 75 s (bands at 117 k-points) on 16 vCPUs (AMD EPYC).", "Our DFT code, PBEsol+U DFPT permittivity and Born charges with their ground state (30 atoms, 24 k-points, further k-points of its own for the field's response, spin-polarised): 73 s on 16 vCPUs (AMD EPYC).", "phonopy, phonon spectrum and thermal properties from given force constants (15 atoms): 7 s on 4 vCPUs (AMD EPYC).", "phonopy, phonon density of states from given force constants (15 atoms): 4 s on 4 vCPUs (AMD EPYC).", "Together these used 27 vCPU-hours."]}}